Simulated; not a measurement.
{"film": "amorphous Zr₂Al₂O₇", "guest": "Zr", "charge": "+4", "method": "Plane-wave PAW DFT in our DFT code, at Γ, in fixed periodic cells with one added atom of the guest. Many starts were proposed by a learned potential, and r²SCAN found every structure here, with a cutoff of 330 eV, coarse grids and a held total spin. Energies are single points at those structures, with a free spin and the program's search for lower electronic states, in r²SCAN, r²SCAN+rVV10 and PBEsol at 570 eV, and in HSE06 and DD-PBE0 at 510 eV. (The cutoffs are smooth, and the program's warnings quote their upper ends, 10% higher.) Another method may prefer another site, spin or path than r²SCAN's. DD-PBE0 is PBE0 with 1/ε∞ of exact exchange, here 0.26. A full shell with a wide gap was tested for a magnetic state only in r²SCAN. There is no spin–orbit coupling, and no thermal or zero-point term. A cell's highest filled and lowest empty Kohn–Sham levels are given where they lie at the guest, shifted for its images, which can put them outside the gap.", "cells": "The film is modelled by 6 periodic cells, with no surface, which were chosen from 8 for a low energy and a wide gap. First the learned potential PET-MAD-S 1.6 quenched them from the melt at a median rate of about 60 K/ps, with springs to keep hot anions from pairing. r²SCAN, in an earlier build of our DFT code, then aged each by keeping whichever of over 100 local disturbances lowered it, and r²SCAN+rVV10 relaxed it to zero stress. This record uses 2 of them.", "check_against_measurements": "This film and charge haven't been checked. In the method's main check, which it missed, singly charged ions' barriers in SiO₂ and As₂Se₃ were about a quarter too low. Six looser comparisons were from 56% too low to 31% too high, and four disputed or doubtful measurements were missed by factors of 2 to 9.", "known_errors": "Cells' barriers scatter by a median 21% of their mean. A missed chain leaves a barrier too high, and a missed site too low. Searched twice as hard from another seed, 11 barriers under 2.8 eV moved by a mean of 7% (37% at worst). Higher ones are usually too high: 11 moved by a mean of 12% (39% at worst), mostly downwards. The RPA, at r²SCAN's structures, differed from 113 full shells' barriers by a mean of 4%, and VASP's r²SCAN from 14 barriers by 1%. In cells four times as large, 9 barriers at charge +1 moved by a mean of 1.4%, and 3 other saddles weren't found again. Real films have rarer and deeper traps, and other defects, than a few small cells do.", "film_alone": {"atoms_in_a_cell": {"Al": 20, "O": 70, "Zr": 20}, "density_g_per_cm3": 4.74, "r²SCAN_permittivity_at_Γ_as_a_median_of_three_cells": {"static": 15.85, "optical": 3.91}, "gap_at_Γ_eV": {"r²SCAN": 4.27, "r²SCAN+rVV10": 4.26, "PBEsol": 3.74, "HSE06": 5.4, "DD-PBE0": 6.26}}, "definitions": "A cell's barrier is the highest top on the lowest chain of hops found that takes the guest from its lowest site to a site at least 10 Å away, and counts from the lowest site. The search, in r²SCAN, pulled the guest from the low sites in many directions, ran elastic bands between some of them, converged the saddles that mattered, and relaxed to both sides of each. The other methods were run only at the first site and r²SCAN's one or two highest tops, so they can miss their own highest. It's that atom's own barrier, with no field and no other defect. The charge is the whole cell's, and the barrier has no correction for its images. The film's strain energy is that of its atoms as they stand, with the guest taken away, over the untouched film. Its lasting change compares the last site with the first, each emptied and relaxed. Two of the film's atoms count as bonded up to 0.33 Å over their covalent radii's sum, unless both are Si, Ge, B or P and they share two or more N, O or C neighbours. A bond is listed as broken or made only if their distance also changes by over 0.5 Å, and a metal's contacts with metals, Si or Ge aren't listed.", "this_charge's_mean_energy_over_the_stablest_at_mid-gap_eV": {"r²SCAN": 0.0, "HSE06": 0.0}, "mean_barrier_eV": {"r²SCAN": 4.98, "r²SCAN+rVV10": 4.96, "PBEsol": 4.52, "HSE06": 5.01, "DD-PBE0": 5.04}, "methods_spread_percent_of_r²SCAN's": 10, "methods_agree_on_the_cells'_order": false, "rates": {"about": "log₁₀ of the rate a second of such a move, from each method's mean barrier, with an assumed prefactor of 10¹³ a second, no field, and the film and the charge unchanged. An error of 0.2 eV is 1.5 powers of ten at 400 °C.", "100 °C": {"r²SCAN": -54.3, "r²SCAN+rVV10": -54.0, "PBEsol": -48.0, "HSE06": -54.7, "DD-PBE0": -55.1, "r²SCAN's_slowest_and_fastest_cells": [-54.5, -54.1]}, "400 °C": {"r²SCAN": -24.3, "r²SCAN+rVV10": -24.1, "PBEsol": -20.8, "HSE06": -24.5, "DD-PBE0": -24.7, "r²SCAN's_slowest_and_fastest_cells": [-24.4, -24.2]}}, "by_cell": {"cell 1": {"search": "20 paths that a learned potential proposed, 338 pulls and 23 bands met 246 sites and 73 converged saddles, in 21,180 force calls, of which the last 4,785 gained little or nothing. It had gone on from a lower site that was found after it first ended.", "barrier_eV": {"r²SCAN": 4.97, "r²SCAN+rVV10": 4.93, "PBEsol": 4.67, "HSE06": 5.2, "DD-PBE0": 5.22}, "r²SCAN": {"lowest_site": {"film's_bonds_changed": {"broken": {"Al–O": 6, "Zr–O": 12}, "made": {"Al–O": 11, "Zr–O": 10}}, "neighbours_Å": "O 2.03, O 2.08, O 2.10, O 2.15, O 2.17, O 2.20, O 2.77", "guest's_Bader_charge_e": 2.67, "cell's_moment_μB": 0, "film's_strain_energy_eV": 8.82, "atoms_within_3.6_Å_of_the_guest_xyz": "O 0.25 -0.43 1.97; O -1.49 -1.42 0.30; O 0.55 1.13 -1.68; O 2.10 -0.35 0.32; O -1.09 1.68 0.83; O 0.56 -1.42 -1.59; O -1.79 -0.32 -2.09; Al -0.15 -0.27 -2.89; Al -2.35 1.99 -0.33; Al -2.30 -1.86 -1.32; Zr -1.18 -1.92 2.36; Zr 2.48 -2.11 -0.86; O 2.05 2.61 0.77; Zr 2.07 -1.27 2.44; Al 3.22 1.14 0.51; Al -1.16 2.27 2.54; O -3.52 0.73 -0.16"}, "highest_top": {"distance_from_the_lowest_site_Å": 8.3, "film's_bonds_changed_since_then": {"broken": {"Al–O": 12, "Zr–O": 14}, "made": {"Al–O": 9, "Zr–O": 14}}, "neighbours_Å": "O 2.02, O 2.10, O 2.11, O 2.12, O 2.15, O 2.54, O 2.58", "guest's_Bader_charge_e": 2.7, "cell's_moment_μB": 0, "film's_strain_energy_eV": 13.58, "atoms_within_3.6_Å_of_the_guest_xyz": "O -0.36 1.55 1.25; O 0.18 -1.81 1.05; O -1.87 -0.39 0.90; O -0.28 -1.28 -1.66; O 2.01 -0.57 -0.52; O -0.68 1.51 -1.93; O 1.35 2.15 -0.47; Al -1.62 -2.20 1.16; Al -0.56 -0.12 -3.03; Al 1.15 2.53 1.37; Zr -1.80 1.02 2.50; Zr 1.73 -1.79 -2.38; O 1.99 0.20 -2.92; O 1.52 1.39 2.89; Zr 3.09 1.25 -1.27; O 2.81 -0.74 2.07"}, "hops": [{"top_eV": 3.27, "neighbours_at_the_top_Å": "O 2.08, O 2.09, O 2.14, O 2.17, O 2.21, O 2.32, O 2.94", "next_site_eV": 1.87, "neighbours_there_Å": "O 1.99, O 2.01, O 2.19, O 2.21, O 2.32, O 2.33, O 2.47, O 2.59", "guest_moves_Å": 1.5, "film's_largest_move_Å": 1.6, "lesser_sites_passed": 6}, {"top_eV": 3.23, "neighbours_at_the_top_Å": "O 1.88, O 1.99, O 2.15, O 2.16, O 2.27, O 2.60, O 2.62", "next_site_eV": 1.58, "neighbours_there_Å": "O 1.91, O 1.91, O 2.08, O 2.23, O 2.27, O 2.30, O 2.57", "guest_moves_Å": 0.9, "film's_largest_move_Å": 2.0, "lesser_sites_passed": 3}, {"top_eV": 3.88, "neighbours_at_the_top_Å": "O 2.01, O 2.08, O 2.09, O 2.09, O 2.13, O 2.19, O 2.92", "next_site_eV": 2.33, "neighbours_there_Å": "O 1.98, O 2.08, O 2.12, O 2.13, O 2.14, O 2.18, O 2.48", "guest_moves_Å": 6.6, "film's_largest_move_Å": 2.6, "lesser_sites_passed": 15}, {"top_eV": 4.54, "neighbours_at_the_top_Å": "O 2.00, O 2.01, O 2.06, O 2.07, O 2.10, O 2.73, O 2.96", "next_site_eV": 3.09, "neighbours_there_Å": "O 1.98, O 2.08, O 2.10, O 2.13, O 2.15, O 2.21, O 2.99", "guest_moves_Å": 2.8, "film's_largest_move_Å": 1.8, "lesser_sites_passed": 5}, {"top_eV": 4.4, "neighbours_at_the_top_Å": "O 1.90, O 2.09, O 2.12, O 2.18, O 2.19, O 2.21", "next_site_eV": 2.64, "neighbours_there_Å": "O 2.02, O 2.05, O 2.11, O 2.14, O 2.21, O 2.45, O 2.72", "guest_moves_Å": 2.0, "film's_largest_move_Å": 2.8, "lesser_sites_passed": 4}, {"top_eV": 4.97, "neighbours_at_the_top_Å": "O 2.02, O 2.10, O 2.11, O 2.12, O 2.15, O 2.54, O 2.58", "next_site_eV": 2.14, "neighbours_there_Å": "O 1.97, O 1.98, O 2.06, O 2.07, O 2.31, O 2.88", "guest_moves_Å": 3.7, "film's_largest_move_Å": 3.8, "lesser_sites_passed": 5}], "film's_bonds_changed_at_the_end": {"broken": {"Al–O": 15, "Zr–O": 19}, "made": {"Al–O": 12, "Zr–O": 19}}, "lasting_change_in_the_film_eV": 0.74}}, "cell 2": {"search": "4 paths that a learned potential proposed, 373 pulls and 21 bands met 302 sites and 47 converged saddles, in 24,939 force calls, of which the last 1,738 gained little or nothing.", "barrier_eV": {"r²SCAN": 4.99, "r²SCAN+rVV10": 4.99, "PBEsol": 4.37, "HSE06": 4.82, "DD-PBE0": 4.87}, "r²SCAN": {"lowest_site": {"film's_bonds_changed": {"broken": {"Al–O": 15, "Zr–O": 18}, "made": {"Al–O": 14, "Zr–O": 19}}, "neighbours_Å": "O 1.99, O 2.05, O 2.12, O 2.12, O 2.19, O 2.19", "guest's_Bader_charge_e": 2.65, "cell's_moment_μB": 0, "film's_strain_energy_eV": 7.87, "atoms_within_3.6_Å_of_the_guest_xyz": "O 0.77 -0.82 1.65; O -1.74 0.37 1.01; O 0.60 -1.18 -1.65; O 0.41 2.05 0.37; O -1.59 -1.25 -0.83; O -0.99 0.96 -1.71; O 1.78 1.15 -2.18; Al -0.71 -2.52 -1.87; Zr -0.68 2.93 -1.21; Zr -3.02 0.28 -1.16; Zr -1.35 -0.29 2.95; Al -2.27 -2.41 0.38; Zr 0.13 0.44 -3.33; O -0.71 -3.35 -0.11; O -1.89 -2.09 2.06; O 3.39 -0.49 -0.69; Al 2.14 -1.76 2.22; O -0.70 1.81 2.99"}, "highest_top": {"distance_from_the_lowest_site_Å": 6.4, "film's_bonds_changed_since_then": {"broken": {"Al–O": 17, "Zr–O": 26}, "made": {"Al–O": 18, "Zr–O": 24}}, "neighbours_Å": "O 2.00, O 2.01, O 2.03, O 2.08, O 2.21, O 2.60, O 2.90", "guest's_Bader_charge_e": 2.61, "cell's_moment_μB": 0, "lowest_empty_level": {"over_the_film's_valence_edge_eV": 2.97, "share_on_the_guest": 0.39}, "film's_strain_energy_eV": 8.68, "atoms_within_3.6_Å_of_the_guest_xyz": "O -1.23 -0.18 1.57; O 0.60 -1.30 -1.42; O 1.40 -0.19 1.46; O -1.42 0.39 -1.46; O 1.70 1.02 -0.99; O 0.21 -2.34 1.11; Al -0.45 -0.46 -2.65; O -1.35 2.56 -0.04; Al 0.37 -2.97 -0.60; Zr -2.67 1.30 1.06; Zr 0.31 0.77 3.05; O 1.43 2.38 1.79; Al 2.02 -2.20 1.42; Zr 3.11 0.79 0.80; O -1.50 -2.95 -0.80; O -1.08 2.21 2.39; O -3.40 -0.78 0.55"}, "hops": [{"top_eV": 4.77, "top_is": "the highest point of a pull or a band, as no saddle converged", "neighbours_at_the_top_Å": "O 2.05, O 2.05, O 2.12, O 2.14, O 2.16, O 2.18, O 2.65, O 2.84", "next_site_eV": 1.1, "neighbours_there_Å": "O 2.02, O 2.05, O 2.10, O 2.11, O 2.12, O 2.71", "guest_moves_Å": 1.4, "film's_largest_move_Å": 1.9, "lesser_sites_passed": 8}, {"top_eV": 2.81, "top_is": "the highest point of a pull or a band, as no saddle converged", "neighbours_at_the_top_Å": "O 1.91, O 2.07, O 2.08, O 2.16, O 2.27, O 2.29", "next_site_eV": 0.79, "neighbours_there_Å": "O 2.07, O 2.11, O 2.14, O 2.17, O 2.19, O 2.21, O 2.99", "guest_moves_Å": 1.0, "film's_largest_move_Å": 1.5, "lesser_sites_passed": 1}, {"top_eV": 3.39, "neighbours_at_the_top_Å": "O 2.04, O 2.05, O 2.12, O 2.20, O 2.24, O 2.29, O 2.45", "next_site_eV": 1.13, "neighbours_there_Å": "O 2.07, O 2.12, O 2.15, O 2.16, O 2.21, O 2.30, O 2.32, O 2.87", "guest_moves_Å": 1.1, "film's_largest_move_Å": 2.2, "lesser_sites_passed": 5}, {"top_eV": 3.04, "neighbours_at_the_top_Å": "O 2.05, O 2.07, O 2.11, O 2.18, O 2.20, O 2.22, O 2.53", "next_site_eV": 1.24, "neighbours_there_Å": "O 2.06, O 2.07, O 2.07, O 2.17, O 2.19, O 2.30, O 2.51", "guest_moves_Å": 0.2, "film's_largest_move_Å": 2.5, "lesser_sites_passed": 1}, {"top_eV": 4.99, "neighbours_at_the_top_Å": "O 2.00, O 2.01, O 2.03, O 2.08, O 2.21, O 2.60, O 2.90", "next_site_eV": 2.6, "neighbours_there_Å": "O 1.85, O 2.01, O 2.03, O 2.13, O 2.29, O 2.70", "guest_moves_Å": 7.8, "film's_largest_move_Å": 2.8, "lesser_sites_passed": 12}, {"top_eV": 4.67, "neighbours_at_the_top_Å": "O 2.01, O 2.06, O 2.08, O 2.17, O 2.17, O 2.38, O 2.73, O 2.77", "next_site_eV": 3.12, "neighbours_there_Å": "O 2.03, O 2.05, O 2.09, O 2.10, O 2.28, O 2.34, O 2.37", "guest_moves_Å": 2.4, "film's_largest_move_Å": 2.6, "lesser_sites_passed": 2}], "film's_bonds_changed_at_the_end": {"broken": {"Al–O": 16, "Zr–O": 25}, "made": {"Al–O": 14, "Zr–O": 21}}, "lasting_change_in_the_film_eV": -0.2}}}, "doubts": ["Some of these results are doubtful; see the notes after them."], "notes_on_the_results": {"doubts": ["In cell 2 the guest leaves the film damaged, so a lower way probably exists, which may be a collective one.", "The search in cell 2 was still finding lower chains or sites near its end."]}, "run_times": ["further relaxations at one charge, in r²SCAN at the searches' cutoff, in our DFT code, 2 runs (111 atoms): 67 to 74 s each on one H100.", "a stretch of the search for hops, in r²SCAN at the searches' cutoff, in our DFT code, 7 runs (111 atoms): 327 to 1,419 s each on one H100.", "searches for saddles and their ends with a learned potential, and not DFT, 6 runs (111 atoms): 328 to 959 s each on one shared H100.", "saddles from proposed paths, in r²SCAN at the searches' cutoff, in our DFT code, 3 runs (111 atoms): 109 to 262 s each on one H100.", "bands that could complete a lower chain, in r²SCAN at the searches' cutoff, in our DFT code, 3 runs (111 atoms): 18 to 68 s each on one H100.", "relaxations of the film with the guest taken out, in r²SCAN at the searches' cutoff, in our DFT code, 3 runs (110 atoms): 299 to 407 s each on 4 vCPUs (AMD EPYC 9755).", "single points in r²SCAN, with the search for lower states, in our DFT code, 9 runs (110 to 111 atoms): 156 to 540 s each on 8 vCPUs (AMD EPYC 9755).", "single points in r²SCAN, then r²SCAN+rVV10, then PBEsol, with the search for lower states, in our DFT code, 4 runs (111 atoms): 100 to 142 s each on 8 vCPUs (AMD EPYC 9755).", "single points in HSE06, then DD-PBE0, with the search for lower states, in our DFT code, 4 runs (111 atoms): 15 to 23 s each on one H100."]}